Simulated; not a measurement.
{"step": "Ru(C6H6)(chd)* + O* → Ru(cyclo[CCHCHCHCHCH])(chd)* + OH*", "abbreviations": {"chd": "1,3-cyclohexadiene, C6H8", "C6H6": "benzene, C6H6"}, "face": "Ru(10-15)", "about": "Part of a network of reactions for the thermal atomic layer deposition of Ru on itself. The slab was cut from the crystal at rev-vdW-DF2's lattice (a = 2.711, c = 4.276 Å), and is 7.2 Å thick, with its lowest 50% of atoms held. It has narrow (0001) terraces, between steps of both close-packed sorts. In rev-vdW-DF2's tests of this slab with Cl, CO and an adatom, a finer k-mesh than the energies' moved an energy of adsorption by up to 0.01 eV (0.6%), a wider cell (where the site was the same) by 0.01 eV (0.6%), and more held layers by 0.13 eV (7.0%), where the percentages are of those energies' mean size.", "method": "Plane-wave PAW DFT in our DFT code. rev-vdW-DF2 made the structures and vibrations, from starts that learned potentials proposed, and r²SCAN+rVV10, optB88-vdW and RPBE are single points on those structures. optB88-vdW is close kin to rev-vdW-DF2, so their agreement shows little, and RPBE has no dispersion, so it binds large fragments too weakly. A star marks what is adsorbed. Each fragment is alone in its cell on a clean face, where a film that grows is crowded and rough. Energies are electronic, with no zero-point energy unless they say so. The slab is Ru100, with its lowest 50 atoms held, in a cell of 1.69 nm² by 25 Å, with a dipole correction. Its k-mesh is 2×2 shifted for structures and 2×2 shifted for energies, which are extrapolated from a Gaussian smearing of 0.2 eV. Each energy had a search for lower electronic states. rev-vdW-DF2's also tested for a magnet, and the other methods have spin only where it found one. Wavenumbers are with the slab held still, so by the reduced mass the stretch of a bond to one of its atoms is too low, by up to about half where that atom is much the lighter. Reactants and products are each at their lowest found, and apart, from runs that aren't among those timed here. For a metal complex that any cycle doses, a whole silane, H2, O2, O3 and N2O, that is only among the forms in which it lands from the gas. Atoms count as bonded within 1.22 times the sum of their covalent radii plus 0.1 Å, and hollows of different stacking aren't told apart.", "search": "The learned potential PET-MAD began 18 scans and 40 guesses with the bonds half made, and refined the lowest, which it also tried at 24 other places. Another learned potential climbed from 32 copies of the lowest tops. DFT tried 2 of the lowest paths, and a lower one may exist. Moves between sites and conformers are taken to be faster than the step. One calculator jumped between all these structures, which is the likely cause of any warning on its trajectory's energy.", "known_errors": ["Against 15 barriers of small molecules on Ru, Rh, Ir and NiAl, derived from measurements (three are those of functionals that match molecular beams, one of them RPBE), the mean absolute error was 0.41 eV (46% of the mean size) in rev-vdW-DF2, 0.50 (55%) in r²SCAN+rVV10, 0.35 (39%) in optB88-vdW and 0.16 (18%) in RPBE. On average rev-vdW-DF2 put the 7 from the gas 0.56 eV (77%) too low, the 5 splittings on the surface 0.29 eV (31%) too low and the 3 recombinations 0.28 eV (22%) too high. In rev-vdW-DF2, 29 differences between them of over 0.2 eV (0.87 on average) were 58% off, and 86% had the right sign. So rev-vdW-DF2 missed our pass mark (0.2 eV and 25%, with differences under 50% off and 85% right in sign). RPBE met it. Trends between faces are barely tested. No measured case had a halogen, a precursor or a large ligand, or was on Mo or a silicide.", "In all 26 whole reactions that were checked against tabulated enthalpies (of metal halides, carbonyls and RuO₄), all four methods put the way from the gaseous precursor to the film too far uphill, by a mean 1.6 to 1.9 eV a molecule (47% to 57% of the mean size). Their spread doesn't show this error, and how it's shared among the steps is unknown.", "A random 162 steps were searched again on PET-MAD alone, about three times as hard and from another seed. In rev-vdW-DF2 its top was over 0.1 eV lower (about 14% of a typical barrier) in 24, and that much higher in 11. Only 10 of the lower ones were converged saddles that lead to the products, and those were at most 0.5 eV lower.", "As a test of the program alone, VASP made r²SCAN+rVV10 single points on the same structures for 1099 steps of smaller fragments without spin. Its barriers differed from our DFT code's by a mean 0.004 eV (0.6% of their mean size), and by at most 0.03."], "outcome": "The top is a saddle that was converged on DFT's forces, with a negative curvature along its mode. DFT relaxations from its two sides gave the structures before and after it. Those could stop at 0.05 eV/Å, so either may be a shelf and no true minimum.", "top_above_the_reactants_eV": {"rev-vdW-DF2": 1.24, "r²SCAN+rVV10": 1.36, "optB88-vdW": 1.22, "RPBE": 1.36, "range": "0.14 eV, 11% of their mean size (0.14 eV without RPBE)"}, "reaction_energy_eV": {"rev-vdW-DF2": -1.55, "r²SCAN+rVV10": -1.62, "optB88-vdW": -1.58, "RPBE": -1.57, "range": "0.07 eV, 4% of their mean size (0.07 eV without RPBE)", "signs": "agree"}, "rates": {"about": "By transition-state theory, at kT/h over the highest in free energy of the top and the two sides, with no tunnelling, diffusion or count of equivalent paths. Where two fragments meet, a constant is per site, and is to be multiplied by both coverages. The adsorbate's atoms vibrate harmonically on a rigid slab, with imaginary modes and those under 50 cm⁻¹ raised to that, which understates the entropy of what is loosely bound.", "°C": [200, 300, 400], "forward": {"rev-vdW-DF2_zero_point_change_to_the_top_eV": -0.16, "rev-vdW-DF2_prefactor_over_the_top_at_300_°C_per_s": "1.7e+13", "log10_rate_constant_per_s": {"rev-vdW-DF2": [1.6, 3.7, 5.2], "r²SCAN+rVV10": [0.3, 2.7, 4.3], "optB88-vdW": [1.8, 3.9, 5.4], "RPBE": [0.3, 2.7, 4.3], "range": [1.5, 1.2, 1.1], "range_without_RPBE": [1.5, 1.2, 1.1]}}, "backward": {"rev-vdW-DF2_zero_point_change_to_the_top_eV": -0.17, "rev-vdW-DF2_prefactor_over_the_top_at_300_°C_per_s": "7.7e+12", "log10_rate_constant_per_s": {"rev-vdW-DF2": [-15.0, -10.1, -6.7], "r²SCAN+rVV10": [-17.0, -11.8, -8.1], "optB88-vdW": [-15.1, -10.2, -6.8], "RPBE": [-16.5, -11.3, -7.7], "range": [2.0, 1.7, 1.4], "range_without_RPBE": [2.0, 1.7, 1.4]}}}, "in_rev-vdW-DF2": {"apart": {"Ru(C6H6)(chd)*": "Ru to 5 Ru; C to 2 Ru (×2); H to 1 Ru; C to 1 Ru (×4)", "O*": "O to 2 Ru", "Ru(cyclo[CCHCHCHCHCH])(chd)*": "Ru to 5 Ru; C to 1 Ru (×7); C to 2 Ru", "OH*": "O to 2 Ru"}, "along_the_path": {"before": {"eV_against_the_top_on_the_structures_mesh": -1.24, "parting_C16–H17_Å": 1.11, "forming_H17–O28_Å": 2.71, "bonded": "Ru to 5 Ru; C to 1 Ru (×4); C to 2 Ru; H to 1 Ru; O to 2 Ru"}, "top": {"eV_against_the_top_on_the_structures_mesh": 0.0, "parting_C16–H17_Å": 1.46, "forming_H17–O28_Å": 1.28, "bonded": "Ru to 5 Ru; C to 1 Ru (×4); C to 2 Ru; H to 1 Ru; O to 2 Ru"}, "after": {"eV_against_the_top_on_the_structures_mesh": -1.11, "parting_C16–H17_Å": 3.42, "forming_H17–O28_Å": 0.98, "bonded": "Ru to 5 Ru; C to 2 Ru (×2); H to 1 Ru; C to 1 Ru (×4); O to 2 Ru"}}, "at_the_top": {"bonds_to_the_slab_Å": {"Ru1–Ru(s)": [2.63, 2.7, 2.72, 2.74, 2.76], "C16–Ru(s)": [2.18], "C18–Ru(s)": [2.33, 2.41], "H19–Ru(s)": [1.93], "C20–Ru(s)": [2.31], "C22–Ru(s)": [2.14], "C24–Ru(s)": [2.45], "O28–Ru(s)": [2.03, 2.06]}, "own_bonds_Å": {"Ru1–C2": 2.18, "Ru1–C4": 2.19, "C2–C4": 1.44, "Ru1–C6": 2.28, "C4–C6": 1.42, "C6–C8": 1.51, "C8–C11": 1.54, "Ru1–C14": 2.31, "C2–C14": 1.42, "C11–C14": 1.51, "C16–C18": 1.46, "C18–H19": 1.16, "C18–C20": 1.48, "C20–C22": 1.43, "C22–C24": 1.44, "Ru1–C26": 2.42, "C16–C26": 1.43, "C24–C26": 1.44, "Ru1–H27": 1.96}, "bader_charge_e": -1.21, "bader_charges_e": {"Ru1": 0.28, "C2": -0.16, "C4": -0.1, "C6": -0.1, "C8": 0.05, "C11": 0.05, "C14": -0.1, "C16": -0.27, "C18": -0.18, "C20": -0.12, "C22": -0.12, "C24": -0.11, "C26": -0.12, "O28": -0.95}, "work_function_eV": {"clean": 4.87, "with_it": 4.17}, "d_band_centre_of_the_bonded_atoms_when_clean_eV": -1.44, "largest_move_of_a_slab_atom_Å": 0.13, "wavenumbers_cm-1": "1671i 58 68 89 110 116 136 145 152 170 192 225 240 252 273 277 284 315 339 363 415 455 492 522 533 547 568 570 586 715 771 772 778 802 820 824 837 851 852 872 893 902 913 966 974 983 997 1012 1017 1080 1089 1114 1117 1158 1160 1178 1218 1244 1256 1268 1283 1303 1311 1334 1371 1371 1404 1411 1415 1446 1454 2329 2657 2722 2906 2908 2922 2952 2969 2979 3010 3032 3054 3066", "structure_Å": "Ru1 0.00 0.00 0.80; C2 1.51 -0.96 2.04; H3 2.53 -1.27 1.70; C4 0.39 -1.85 1.90; H5 0.50 -2.80 1.36; C6 -0.83 -1.37 2.42; H7 -1.73 -1.94 2.16; C8 -0.89 -0.63 3.74; H9 -0.94 -1.39 4.55; H10 -1.83 -0.06 3.81; C11 0.33 0.28 3.93; H12 0.92 -0.03 4.81; H13 0.02 1.32 4.14; C14 1.25 0.26 2.72; H15 2.06 1.00 2.72; C16 -2.50 2.33 0.98; H17 -3.62 1.47 1.37; C18 -2.77 3.74 0.76; H19 -3.86 4.04 1.01; C20 -1.85 4.78 1.27; H21 -2.31 5.75 1.56; C22 -0.63 4.38 1.90; H23 -0.11 5.05 2.58; C24 -0.24 2.99 1.84; H25 0.61 2.71 2.48; C26 -1.20 1.99 1.48; H27 -1.17 1.00 2.01; O28 -4.67 0.76 1.47; Ru(s) -0.74 1.28 -1.49; Ru(s) 0.56 -1.14 -1.51; Ru(s) -2.06 -0.99 -0.71; Ru(s) 1.18 2.34 -0.06; Ru(s) 2.53 -0.03 -0.14; Ru(s) -3.32 1.41 -0.81; Ru(s) -2.07 3.68 -1.46; Ru(s) -4.65 3.84 -0.75; Ru(s) 0.01 4.81 -0.10; Ru(s) -4.51 -0.74 0.07; Ru(s) -5.84 1.59 0.03"}}, "notes": ["Whatever has over nine atoms other than H is in a wider cell than the rest. Each energy is taken against its own cell's clean slab."], "doubts": ["Some of these results are doubtful; see the notes after them."], "notes_on_the_results": {"doubts": ["Ru(C6H6)(chd)* has a ring that lies on the slab, and holds its Ru by only one carbon, so it's well on the way to splitting.", "Ru(cyclo[CCHCHCHCHCH])(chd)* has a ring that lies on the slab, and holds its Ru by only one carbon, so it's well on the way to splitting."]}, "run_times": ["a search for a fragment's poses with the learned potential PET-MAD (127 atoms): 1,795 s on 16 vCPUs (AMD EPYC).", "a search for a step's saddles with the learned potential PET-MAD (128 atoms): 2,776 s on 16 vCPUs (AMD EPYC).", "rev-vdW-DF2 search for a saddle and its ends in our DFT code, with the learned potential PET-MAD choosing the steps (128 atoms): 4,158 s on 16 vCPUs (AMD EPYC).", "rev-vdW-DF2 relaxation of a slab in our DFT code (100 atoms): 60 s on 16 vCPUs (AMD EPYC).", "rev-vdW-DF2 single point on a slab in our DFT code, with a search for lower electronic states, 3 runs (100 to 128 atoms): 44 to 747 s each on 16 vCPUs (AMD EPYC).", "r²SCAN+rVV10 single point on a slab in our DFT code, with a search for lower electronic states, 2 runs (100 to 128 atoms): 226 to 418 s each on 16 vCPUs (AMD EPYC).", "optB88-vdW single point on a slab in our DFT code, with a search for lower electronic states, 2 runs (100 to 128 atoms): 54 to 95 s each on 16 vCPUs (AMD EPYC).", "RPBE single point on a slab in our DFT code, with a search for lower electronic states, 2 runs (100 to 128 atoms): 59 to 233 s each on 16 vCPUs (Intel Xeon).", "searches for saddles and their ends with a learned potential, and not DFT (128 atoms): 26 s on one shared H100.", "rev-vdW-DF2 force constants of an adsorbate by finite differences in our DFT code, 5 runs (128 atoms): 1,517 to 3,051 s each on 16 vCPUs (AMD EPYC, Intel Xeon)."]}